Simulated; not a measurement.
{"formula": "C5H9NO2", "space_group": "P2_12_12_1", "property": "refractive index and optical absorption", "method": {"name": "r²SCAN+rVV10 by independent particles, moved to HSE06's gap, without excitons, local fields, phonons or spin–orbit coupling", "program": "dft", "known_error": "In our tests on three crystals of molecules or rare-gas atoms the refractive index was 6 to 9% too high, partly because their relaxed cells are denser than the measured ones."}, "notes": ["The onsets rest on HSE06's gap, which is too narrow in such crystals, and leave out excitons, which lower a real edge and so take back much of that error, or reverse it. In our two tests, that gap lay 0.3 and 0.4 eV above the measured edge of absorption.", "Coordinates of k are in the reciprocal axes of the conventional cell.", "The remaining notes are on the crystal's structure and ground state.", "In a crystal of molecules, the gap in r²SCAN+rVV10 was typically 35 to 45% narrower than by G₀W₀ in our tests."], "values": {"refractive_index_at_long_wavelengths": 1.61, "electronic_permittivity": 2.58, "refractive_index_at_589_nm": 1.62, "refractive_index_at_589_nm_by_polarisation": {"along a": 1.61, "along b": 1.66, "along c": 1.58}, "birefringence_at_long_wavelengths": 0.068, "birefringence_at_589_nm": 0.072, "abbe_number": 69, "onset_of_direct_absorption_at_1_per_μm_eV": 6.9, "onset_above_band_gap_eV": 0.08, "onset_of_direct_absorption_at_10_per_μm_eV": 7.67, "direct_absorption_at_589_nm_per_μm": 0, "efficiency_of_an_ideal_solar_cell_0.5_μm_thick_by_direct_absorption_percent": 0.0}, "structure": {"cell": {"a": 5.252, "b": 8.796, "c": 11.253}, "sites": [["C", "4a", 0.1225, 0.014, 0.2799], ["C", "4a", 0.1449, 0.5582, 0.983], ["C", "4a", 0.1584, 0.5473, 0.1943], ["C", "4a", 0.2055, 0.5849, 0.5146], ["C", "4a", 0.1857, 0.6591, 0.0915], ["H", "4a", -0.0063, 0.0756, 1.0123], ["H", "4a", 0.0564, 0.0313, 0.5294], ["H", "4a", 0.0524, 0.7531, 0.0997], ["H", "4a", 0.0196, 0.5976, 0.6784], ["H", "4a", 0.1213, 0.2948, 0.5931], ["H", "4a", 0.2012, 0.3093, 0.1779], ["H", "4a", 0.2171, 0.3105, 0.9778], ["H", "4a", 0.2437, 0.4116, 0.7731], ["H", "4a", 0.2121, 0.6105, 0.901], ["O", "4a", 0.2072, 0.8867, 0.313], ["O", "4a", 0.2511, 0.8824, 0.7315], ["N", "4a", 0.2105, 0.592, 0.6486]], "relaxed_in": "r²SCAN+rVV10", "starting_structure": "a measured one from the Crystallography Open Database"}, "ground_state": {"method": "r²SCAN+rVV10", "program": "dft", "energy_above_hull_meV_per_atom": 113, "magnetic_order": "none"}, "notes_on_the_results": {"notes": ["Every transition is moved up by 1.33 eV, which makes the least direct gap 6.87 eV, as in HSE06. The band gap in HSE06 is 6.82 eV, and without phonons nothing is absorbed between the two.", "The transition across r²SCAN+rVV10's least direct gap, at a point near k = (0.27, 0.04, 0.22), is weak: its Kane energy 2|p|²/m is 0.03 eV, as a mean over polarisations (0.07 along a, 0.03 along b and 0.00 along c). That is summed over the 2 transitions within about 0.03 eV of the lowest. The first transition at that point whose mean Kane energy is 1 eV or more lies 0.94 eV higher.", "Some polarisation reaches 1 per μm at 6.88 eV, and at 7.27 eV all of them do, a spread of 0.40 eV. By axis, it is first reached at 6.88 eV along a, 6.89 eV along b and 7.27 eV along c.", "Up to 14 eV, the mean ε₂, smoothed by 0.1 eV, has peaks of 2.5 at 7.9 eV and 3.2 at 12.5 eV."]}, "run_times": {"this_property": ["HSE06 single point with band energies (68 atoms, 18 k-points, bands at 8 k-points): 66 s on 16 vCPUs (AMD EPYC).", "r²SCAN+rVV10 single point with independent-particle optics (68 atoms, 36 k-points, 18-point k-mesh for the optics, 242 bands, k·p interpolation between the k-points): 36 s on 16 vCPUs (AMD EPYC).", "r²SCAN+rVV10 single point with independent-particle optics (68 atoms, 36 k-points, 1 k-point for the optics, 107 empty bands): 30 s on 16 vCPUs (AMD EPYC).", "Together these used 35 vCPU-minutes."]}}